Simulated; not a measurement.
{"formula": "MgCuAu4", "space_group": "C2/m", "property": "electric field gradients and quadrupole couplings", "method": {"name": "r²SCAN", "program": "dft", "known_error": "These runs use's own PAW data, which differ from the ground state's."}, "notes": ["The gradients are for atoms at rest. Vzz is the tensor's principal value of largest size. A coupling is the size of eQVzz/h, for the isotope's tabulated quadrupole moment Q (Stone, IAEA, INDC(NDS)-0833, 2021). A site's number counts its element's sites in the structure's order.", "Spin–orbit coupling is left out, which can move the gradients at and beside Au. In our tests it moved some heavy elements' by next to nothing, and Bi's in Bi₂Se₃ by over half."], "caution": "Some of these results are doubtful; see the notes after them.", "values": {"sites": {"Mg": {"Vzz_1e21_V_per_m2": -0.41, "asymmetry": 0.99, "isotope": "25Mg", "quadrupole_coupling_size_MHz": 1.98, "highest_NQR_line_MHz": 0.525}, "Cu": {"Vzz_1e21_V_per_m2": -1.28, "asymmetry": 0.93, "isotope": "63Cu", "quadrupole_coupling_size_MHz": 6.8, "highest_NQR_line_MHz": 3.85}, "Au1": {"Vzz_1e21_V_per_m2": -7.24, "asymmetry": 0.54, "Vzz_axis": "at 44° to its shortest bond (to Cu)", "isotope": "197Au", "quadrupole_coupling_size_MHz": 95.7, "highest_NQR_line_MHz": 50.2}, "Au2": {"Vzz_1e21_V_per_m2": -8.49, "asymmetry": 0.63, "Vzz_axis": "at 45° to its shortest bond (to Cu)", "isotope": "197Au", "quadrupole_coupling_size_MHz": 112, "highest_NQR_line_MHz": 59.7}}}, "structure": {"cell": {"a": 9.502, "b": 3.661, "c": 5.985, "beta": 108.39}, "sites": [["Mg", "2a", 0, 0, 0], ["Cu", "2c", 0, 0, 0.5], ["Au", "4i", 0.3367, 0, 0.1761], ["Au", "4i", 0.3473, 0, 0.6646]], "relaxed_in": "r²SCAN", "starting_structure": "a calculated one from the Alexandria database"}, "ground_state": {"method": "r²SCAN", "program": "dft", "energy_above_hull_meV_per_atom": 39, "magnetic_order": "none"}, "notes_on_the_results": {"notes": ["By Löwdin's projections in the DFT code, Au1's d orbitals hold 9.79 electrons, and dxy + dx²−y² − (dxz + dyz)/2 − dz² is +0.01, with z along the axis of Vzz; Au2's d orbitals hold 9.80 electrons, and dxy + dx²−y² − (dxz + dyz)/2 − dz² is +0.01, with z along the axis of Vzz. These counts move charge from anions to cations, so they compare only between sites with like neighbours, and to about 0.03 electron. A positive imbalance makes Vzz more positive, but uneven p orbitals, which aren't counted, often outweigh it.", "The gradient at Au1 and Au2 is less sure than the known error says. Those of linear gold(I) were 11 to 38% too small, and those of square-planar gold(III) up to 1.9 mm/s off, most of all where the measured one is near zero.", "At Mg and Cu, a coarser mesh of k-points may change the gradient by up to a quarter, or by 0.04 × 10²¹ V/m² where it is small.", "Where the asymmetry is near 1, Vzz's sign and axis say little."]}, "run_times": {"this_property": ["r²SCAN single point with electric field gradients (6 atoms, 4,200 k-points): 66 s on 16 vCPUs (Intel Xeon).", "r²SCAN single point with electric field gradients on a coarser k-mesh as a check (6 atoms, 1,944 k-points): 37 s on 4 vCPUs (Intel Xeon).", "r²SCAN single point (6 atoms, 972 k-points): 42 s on 4 vCPUs (AMD EPYC).", "Together these used 23 vCPU-minutes."]}}